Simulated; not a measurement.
{"case": "Li as an interstitial at the interface of GaAs on Ge(110)", "method": "The results below are calculated by density functional theory, and not measured. Each follows the name of its functional. The learned potential PET-MAD relaxed 111 starting structures. From its lowest, the roomiest holes and displacements of the best, r²SCAN in our DFT code (PAW, 500 eV, Gaussian smearing of 0.1 eV) relaxed 29 to 0.02 eV/Å on a shifted 3×2 k-mesh, and gave the listed sites' values on 8×6. The cell keeps the clean superlattice's size. HSE06, also in our DFT code, ran on the whole cell at r²SCAN's structures. Its value is its difference from r²SCAN on 3×2, added to r²SCAN's. Taking that on 2×2 instead moves the energies and shifts that are given by up to 0.02 eV. Band edges are the bulk crystal's in the same functional, placed in the cell by the potential at its atoms. A site has spin only where a moment is given. Nothing has spin–orbit coupling.", "check_against_measurements": "Eight partition energies, of B, P and As between Si or Ge and SiGe and of Be and Zn at junctions on GaAs and InP, were compared with values worked out from measured concentrations, after scaling to the measured alloy where that differed. r²SCAN had the preferred side right in all eight and missed them by 0.05 eV (root mean square), and HSE06 by 0.07 eV, against 0.12 eV for guessing no preference. Arsenic was tested only against Ge, and the values on Si are means over two ordered alloys, of which that with 25% Ge gave P no preference. No measurement tested the segregation energies to the interface itself, the shifts, the offsets, any interstitial, any other dopant or host, or any other sort of junction.", "numerical_checks": "In 13 cases at such junctions, r²SCAN single points in VASP came within 0.02 eV of our DFT code's for one segregation energy each and any shift, and a finer k-mesh moved those by up to 0.02 eV. A longer search found no lower site for that energy. In eight more, with Li, Na, Cu, Br, Tl, Pb, Sc and Cd, r²SCAN in VASP came within 0.03 eV.", "limits": "This is one ordered interface at 0 K, with one dopant atom in each cell. It has no steps, dislocations, vacancies, clusters or second phases, which can dominate a real sample, and nothing tests whether so much of the dopant would dissolve.", "interface": "Calculated figures here are r²SCAN's, unless another method is named. The cell is a coherent (110) superlattice of 28 Å of Ge and 28 Å of GaAs, in the diamond and zinc-blende structures, at r²SCAN's lattice constant of Ge (a = 5.676 Å). The GaAs is stretched by 0.2% in the plane. Each interface has as many Ge–Ga as Ge–As bonds, and so is neutral. The atoms and the period were relaxed in r²SCAN from the ideal lattice's sites. No intermixed or stepped interface was tried, and there are no dislocations.", "definitions": "The segregation energy is that of the cell with Li on the lowest site found at the interface, less that with it on the lowest found in one side's interior, both as an interstitial. It is negative where the dopant prefers the interface, which reaches from about 4.0 Å under the boundary to 4.0 Å over it. The boundary is the height at which Ge, below, meets GaAs. The energies in sites count from that lowest site at the interface. Every cell is neutral and has one dopant, so in an interior too the dopants form a sheet. Its carriers can pass to the other side, 1 to 2 nm away, so that reference isn't a bulk crystal's at a set Fermi level. The shift is the rise that the dopant gives to the bands of GaAs against those of Ge, from the electrostatic potential at each side's deep atoms, followed along its slope to the boundary. Only one of the cell's two interfaces is doped. An offset is the edge of GaAs less that of Ge. Li was also tried in place of Ge, with DFT only where the potential put that near the lowest. Sites that replace different atoms are compared at the chemical potentials that the crystals Ge and GaAs set. It wasn't tried in place of As or Ga, where it may lie lower.", "warnings": ["There is no value at a lower density, so how far the results are from a lone dopant's is untested."], "dopant_density_in_1e14_per_cm2": 1.46, "segregation_energy_eV": {"from the interior of Ge": {"r2SCAN": -0.02, "HSE06": -0.01}, "from the interior of GaAs": {"r2SCAN": -0.08, "HSE06": -0.1}}, "band_offset_shift_eV": {"r2SCAN": null, "HSE06": null}, "lowest_site_at_the_interface": {"relaxed_in": "r2SCAN", "place": "the interface", "sort": "as an interstitial", "height_over_the_boundary_A": 1.0, "neighbours": "3 As at 2.49 to 2.52 Å, 3 Ge at 2.52 to 2.94 Å and 4 Ga at 2.82 to 2.91 Å"}, "partition_energy_eV": {"inside GaAs less inside Ge": {"r2SCAN": 0.06, "HSE06": 0.09}}, "band_offsets_eV": {"r2SCAN": {"clean": {"valence": -0.52, "conduction": 0.06}}, "HSE06": {"clean": {"valence": -0.56, "conduction": 0.02}}}, "sites": [{"relaxed_in": "r2SCAN", "place": "the interior of Ge", "sort": "as an interstitial", "height_over_the_boundary_A": -15.0, "neighbours": "10 Ge at 2.54 to 2.88 Å", "counts_as_the_interface": false, "energy_eV": {"r2SCAN": 0.02}}, {"relaxed_in": "r2SCAN", "place": "the interior of Ge", "sort": "as an interstitial", "height_over_the_boundary_A": -13.0, "neighbours": "10 Ge at 2.54 to 2.88 Å", "counts_as_the_interface": false, "energy_eV": {"r2SCAN": 0.02, "HSE06": 0.01}}, {"relaxed_in": "r2SCAN", "place": "the interface", "sort": "as an interstitial", "height_over_the_boundary_A": -3.0, "neighbours": "10 Ge at 2.54 to 2.89 Å", "counts_as_the_interface": true, "energy_eV": {"r2SCAN": 0.01, "HSE06": 0.0}, "band_offset_shift_eV": {"r2SCAN": null, "HSE06": null}}, {"relaxed_in": "r2SCAN", "place": "the interface", "sort": "as an interstitial", "height_over_the_boundary_A": -1.0, "neighbours": "1 As at 2.53 Å, 7 Ge at 2.53 to 2.91 Å and 2 Ga at 2.83 to 2.85 Å", "counts_as_the_interface": true, "energy_eV": {"r2SCAN": 0.03}, "band_offset_shift_eV": {"r2SCAN": null}}, {"relaxed_in": "r2SCAN", "place": "the interface", "sort": "as an interstitial", "height_over_the_boundary_A": 1.0, "neighbours": "3 As at 2.49 to 2.52 Å, 3 Ge at 2.52 to 2.94 Å and 4 Ga at 2.82 to 2.91 Å", "counts_as_the_interface": true, "energy_eV": {"r2SCAN": 0.0, "HSE06": 0.0}, "band_offset_shift_eV": {"r2SCAN": null, "HSE06": null}}, {"relaxed_in": "r2SCAN", "place": "the interface", "sort": "as an interstitial", "height_over_the_boundary_A": 3.0, "neighbours": "4 As at 2.49 to 2.51 Å and 6 Ga at 2.86 to 2.94 Å", "counts_as_the_interface": true, "energy_eV": {"r2SCAN": 0.04}, "band_offset_shift_eV": {"r2SCAN": null}}, {"relaxed_in": "r2SCAN", "place": "the interior of GaAs", "sort": "as an interstitial", "height_over_the_boundary_A": 13.0, "neighbours": "4 As at 2.50 to 2.51 Å and 6 Ga at 2.85 to 2.91 Å", "counts_as_the_interface": false, "energy_eV": {"r2SCAN": 0.08, "HSE06": 0.1}}, {"relaxed_in": "r2SCAN", "place": "the interior of GaAs", "sort": "as an interstitial", "height_over_the_boundary_A": 13.0, "neighbours": "4 Ga at 2.59 to 2.60 Å and 6 As at 2.78 to 2.84 Å", "counts_as_the_interface": false, "energy_eV": {"r2SCAN": 0.2}}], "change_in_an_electrons_potential_energy": {"about": "In r²SCAN, with the dopant on that lowest site: the median over the other atoms in slices of 4 Å, against the deep atoms of Ge.", "height_over_the_boundary_A": [-26, -22, -18, -14, -10, -6, -2, 2, 6, 10, 14, 18, 22, 26], "eV": [0.03, 0.04, 0.04, 0.02, -0.03, -0.14, -0.34, -0.48, -0.36, -0.25, -0.16, -0.1, -0.05, -0.01]}, "why_null": ["For r²SCAN's shift, HSE06's shift and a shift in sites: the doped cell has a partly filled band or bent bands, so that the shift depends on where it's read."], "structures": {"about": "Cartesian positions in Å, both relaxed in r²SCAN. The doped one has the lowest site at the interface, and began from PET-MAD's relaxed structure. Atoms count from 1.", "cell": [[6.9517, 0.0, 0.0], [0.0, 9.8311, 0.0], [0.0, 0.0, 56.123]], "boundary_z": 27.78, "clean": ["Ge 0.019 -0.013 0.738", "Ge 2.336 3.264 0.738", "Ge 4.653 6.541 0.738", "Ge 4.656 8.997 0.683", "Ge 0.021 2.443 0.683", "Ge 2.338 5.720 0.683", "Ge 1.227 8.964 2.706", "Ge 3.544 2.410 2.706", "Ge 5.861 5.687 2.706", "Ge 3.544 -0.049 2.719", "Ge 5.862 3.228 2.719", "Ge 1.227 6.505 2.719", "Ge 4.695 8.970 4.725", "Ge 0.060 2.416 4.725", "Ge 2.377 5.693 4.725", "Ge 0.061 -0.043 4.710", "Ge 2.378 3.234 4.710", "Ge 4.695 6.511 4.710", "Ge 3.538 -0.044 6.728", "Ge 5.855 3.233 6.728", "Ge 1.221 6.511 6.728", "Ge 1.220 8.970 6.718", "Ge 3.537 2.415 6.718", "Ge 5.854 5.692 6.718", "Ge 0.062 -0.043 8.726", "Ge 2.379 3.234 8.726", "Ge 4.696 6.511 8.726", "Ge 4.695 8.970 8.732", "Ge 0.061 2.416 8.732", "Ge 2.378 5.693 8.733", "Ge 1.219 8.970 10.732", "Ge 3.537 2.416 10.732", "Ge 5.854 5.693 10.732", "Ge 3.538 -0.043 10.737", "Ge 5.855 3.234 10.737", "Ge 1.220 6.511 10.737", "Ge 4.695 8.970 12.743", "Ge 0.060 2.416 12.743", "Ge 2.378 5.693 12.743", "Ge 0.061 -0.044 12.738", "Ge 2.379 3.234 12.738", "Ge 4.696 6.511 12.738", "Ge 3.537 -0.043 14.748", "Ge 5.854 3.234 14.748", "Ge 1.220 6.511 14.748", "Ge 1.219 8.970 14.744", "Ge 3.536 2.416 14.744", "Ge 5.853 5.693 14.744", "Ge 0.061 -0.043 16.750", "Ge 2.378 3.234 16.750", "Ge 4.696 6.511 16.750", "Ge 4.695 8.970 16.755", "Ge 0.060 2.416 16.755", "Ge 2.377 5.693 16.755", "Ge 1.218 8.970 18.755", "Ge 3.536 2.416 18.755", "Ge 5.853 5.693 18.755", "Ge 3.537 -0.043 18.761", "Ge 5.854 3.234 18.761", "Ge 1.219 6.511 18.761", "Ge 4.695 8.970 20.769", "Ge 0.060 2.416 20.769", "Ge 2.377 5.693 20.769", "Ge 0.061 -0.043 20.759", "Ge 2.378 3.234 20.759", "Ge 4.696 6.511 20.759", "Ge 3.536 -0.043 22.777", "Ge 5.853 3.234 22.777", "Ge 1.218 6.511 22.777", "Ge 1.218 8.970 22.762", "Ge 3.535 2.416 22.762", "Ge 5.852 5.694 22.762", "Ge 0.068 -0.048 24.769", "Ge 2.385 3.229 24.769", "Ge 4.702 6.506 24.769", "Ge 4.702 8.964 24.782", "Ge 0.067 2.410 24.782", "Ge 2.384 5.687 24.782", "Ge 1.179 8.997 26.805", "Ge 3.496 2.443 26.805", "Ge 5.813 5.721 26.805", "Ge 3.494 -0.013 26.750", "Ge 5.811 3.264 26.750", "Ge 1.176 6.541 26.750", "As 4.599 9.035 28.805", "As -0.036 2.481 28.805", "As 2.282 5.759 28.805", "Ga -0.019 0.012 28.759", "Ga 2.298 3.289 28.759", "Ga 4.615 6.566 28.759", "Ga 3.405 0.049 30.794", "Ga 5.722 3.326 30.794", "Ga 1.087 6.603 30.794", "As 1.091 9.059 30.805", "As 3.408 2.505 30.805", "As 5.725 5.782 30.805", "Ga -0.062 0.042 32.807", "Ga 2.255 3.319 32.807", "Ga 4.572 6.596 32.807", "As 4.573 9.054 32.792", "As -0.061 2.500 32.792", "As 2.256 5.777 32.792", "As 1.098 9.054 34.805", "As 3.415 2.500 34.805", "As 5.732 5.777 34.805", "Ga 3.414 0.042 34.797", "Ga 5.731 3.319 34.797", "Ga 1.097 6.596 34.797", "As 4.574 9.053 36.799", "As -0.061 2.499 36.799", "As 2.257 5.776 36.800", "Ga -0.061 0.042 36.806", "Ga 2.256 3.319 36.806", "Ga 4.573 6.596 36.806", "Ga 3.414 0.042 38.802", "Ga 5.732 3.319 38.802", "Ga 1.097 6.596 38.802", "As 1.098 9.053 38.806", "As 3.416 2.499 38.806", "As 5.733 5.776 38.806", "Ga -0.061 0.042 40.807", "Ga 2.256 3.319 40.807", "Ga 4.573 6.596 40.807", "As 4.574 9.053 40.804", "As -0.060 2.499 40.804", "As 2.257 5.776 40.804", "As 1.098 9.053 42.808", "As 3.416 2.499 42.808", "As 5.733 5.776 42.808", "Ga 3.415 0.042 42.805", "Ga 5.732 3.319 42.805", "Ga 1.097 6.596 42.805", "As 4.574 9.053 44.806", "As -0.060 2.499 44.806", "As 2.257 5.776 44.806", "Ga -0.061 0.042 44.810", "Ga 2.256 3.319 44.810", "Ga 4.573 6.596 44.810", "Ga 3.414 0.042 46.806", "Ga 5.732 3.319 46.806", "Ga 1.097 6.596 46.806", "As 1.098 9.054 46.812", "As 3.415 2.500 46.812", "As 5.733 5.777 46.812", "Ga -0.062 0.042 48.815", "Ga 2.255 3.319 48.815", "Ga 4.573 6.596 48.815", "As 4.574 9.054 48.806", "As -0.061 2.500 48.806", "As 2.257 5.777 48.806", "As 1.098 9.054 50.819", "As 3.415 2.500 50.820", "As 5.732 5.777 50.820", "Ga 3.414 0.043 50.805", "Ga 5.731 3.320 50.805", "Ga 1.097 6.597 50.805", "As 4.567 9.059 52.807", "As -0.068 2.505 52.807", "As 2.250 5.782 52.807", "Ga -0.071 0.049 52.818", "Ga 2.246 3.326 52.818", "Ga 4.564 6.603 52.818", "Ga 3.457 0.012 54.852", "Ga 5.774 3.289 54.852", "Ga 1.140 6.566 54.852", "As 1.124 9.036 54.806", "As 3.441 2.481 54.806", "As 5.758 5.758 54.806"], "doped": ["Ge 0.012 0.000 0.751", "Ge 2.330 3.277 0.750", "Ge 4.647 6.554 0.750", "Ge 4.651 9.010 0.695", "Ge 0.016 2.456 0.695", "Ge 2.333 5.733 0.695", "Ge 1.223 8.978 2.716", "Ge 3.540 2.423 2.716", "Ge 5.857 5.701 2.716", "Ge 3.540 -0.035 2.728", "Ge 5.857 3.243 2.728", "Ge 1.223 6.520 2.728", "Ge 4.693 8.984 4.732", "Ge 0.058 2.430 4.731", "Ge 2.376 5.707 4.731", "Ge 0.058 -0.028 4.717", "Ge 2.376 3.249 4.717", "Ge 4.693 6.526 4.717", "Ge 3.537 -0.029 6.732", "Ge 5.855 3.249 6.732", "Ge 1.220 6.525 6.732", "Ge 1.220 8.984 6.722", "Ge 3.537 2.430 6.722", "Ge 5.855 5.707 6.722", "Ge 0.064 -0.028 8.727", "Ge 2.381 3.249 8.727", "Ge 4.698 6.526 8.727", "Ge 4.698 8.984 8.733", "Ge 0.064 2.430 8.732", "Ge 2.381 5.707 8.732", "Ge 1.225 8.985 10.731", "Ge 3.543 2.431 10.730", "Ge 5.860 5.708 10.729", "Ge 3.542 -0.028 10.736", "Ge 5.860 3.249 10.735", "Ge 1.225 6.526 10.735", "Ge 4.704 8.985 12.738", "Ge 0.069 2.431 12.736", "Ge 2.387 5.708 12.736", "Ge 0.069 -0.027 12.735", "Ge 2.386 3.250 12.734", "Ge 4.704 6.527 12.733", "Ge 3.548 -0.026 14.741", "Ge 5.865 3.251 14.739", "Ge 1.231 6.528 14.740", "Ge 1.231 8.986 14.737", "Ge 3.548 2.432 14.736", "Ge 5.866 5.709 14.735", "Ge 0.073 -0.026 16.741", "Ge 2.391 3.251 16.739", "Ge 4.709 6.528 16.737", "Ge 4.708 8.986 16.744", "Ge 0.074 2.432 16.741", "Ge 2.393 5.709 16.742", "Ge 1.234 8.988 18.743", "Ge 3.553 2.433 18.741", "Ge 5.871 5.709 18.738", "Ge 3.551 -0.025 18.748", "Ge 5.869 3.252 18.745", "Ge 1.236 6.530 18.745", "Ge 4.711 8.984 20.752", "Ge 0.077 2.431 20.748", "Ge 2.396 5.707 20.747", "Ge 0.074 -0.026 20.746", "Ge 2.392 3.252 20.742", "Ge 4.709 6.528 20.736", "Ge 3.545 -0.022 22.753", "Ge 5.865 3.249 22.752", "Ge 1.234 6.531 22.748", "Ge 1.230 8.988 22.750", "Ge 3.549 2.435 22.743", "Ge 5.875 5.705 22.731", "Ge 0.076 -0.033 24.754", "Ge 2.397 3.237 24.749", "Ge 4.681 6.545 24.698", "Ge 4.708 8.996 24.762", "Ge 0.084 2.423 24.753", "Ge 2.386 5.689 24.752", "Ge 1.178 9.015 26.795", "Ge 3.488 2.448 26.792", "Ge 5.770 5.754 26.729", "Ge 3.491 -0.005 26.736", "Ge 5.800 3.259 26.715", "Ge 1.178 6.563 26.714", "As 4.577 9.064 28.819", "As -0.050 2.439 28.821", "As 2.301 5.780 28.823", "Ga -0.021 -0.049 28.765", "Ga 2.326 3.265 28.763", "Ga 4.628 6.614 28.750", "Ga 3.389 0.046 30.825", "Ga 5.686 3.292 30.854", "Ga 1.090 6.633 30.856", "As 1.070 9.074 30.841", "As 3.375 2.501 30.840", "As 5.685 5.797 30.865", "Ga -0.082 0.043 32.851", "Ga 2.234 3.315 32.848", "Ga 4.529 6.617 32.889", "As 4.551 9.065 32.831", "As -0.083 2.500 32.844", "As 2.230 5.772 32.844", "As 1.077 9.059 34.846", "As 3.390 2.504 34.846", "As 5.713 5.778 34.852", "Ga 3.392 0.048 34.843", "Ga 5.704 3.321 34.846", "Ga 1.074 6.605 34.850", "As 4.553 9.059 36.839", "As -0.083 2.504 36.841", "As 2.235 5.781 36.843", "Ga -0.083 0.048 36.849", "Ga 2.232 3.324 36.849", "Ga 4.549 6.603 36.852", "Ga 3.394 0.049 38.843", "Ga 5.710 3.326 38.845", "Ga 1.077 6.604 38.846", "As 1.079 9.060 38.843", "As 3.395 2.506 38.843", "As 5.713 5.782 38.844", "Ga -0.080 0.050 40.845", "Ga 2.237 3.327 40.845", "Ga 4.554 6.604 40.846", "As 4.556 9.061 40.838", "As -0.079 2.506 40.839", "As 2.239 5.783 40.840", "As 1.082 9.062 42.840", "As 3.399 2.507 42.840", "As 5.717 5.785 42.841", "Ga 3.398 0.051 42.840", "Ga 5.715 3.328 42.841", "Ga 1.080 6.605 42.841", "As 4.560 9.062 44.835", "As -0.075 2.508 44.836", "As 2.242 5.785 44.836", "Ga -0.077 0.052 44.842", "Ga 2.240 3.329 44.842", "Ga 4.558 6.606 44.842", "Ga 3.401 0.052 46.835", "Ga 5.718 3.329 46.836", "Ga 1.083 6.606 46.836", "As 1.085 9.063 46.838", "As 3.402 2.509 46.838", "As 5.720 5.786 46.839", "Ga -0.074 0.053 48.841", "Ga 2.243 3.330 48.841", "Ga 4.560 6.607 48.841", "As 4.562 9.064 48.830", "As -0.072 2.510 48.830", "As 2.245 5.787 48.830", "As 1.088 9.064 50.840", "As 3.405 2.510 50.840", "As 5.722 5.787 50.840", "Ga 3.403 0.054 50.828", "Ga 5.720 3.331 50.828", "Ga 1.086 6.608 50.828", "As 4.559 9.070 52.824", "As -0.076 2.516 52.824", "As 2.241 5.793 52.824", "Ga -0.080 0.061 52.838", "Ga 2.237 3.338 52.838", "Ga 4.554 6.615 52.838", "Ga 3.449 0.025 54.869", "Ga 5.766 3.302 54.869", "Ga 1.132 6.579 54.869", "As 1.117 9.047 54.820", "As 3.434 2.493 54.820", "As 5.751 5.770 54.820", "Li 6.893 4.934 28.833"]}, "run_times": ["r²SCAN relaxation in our DFT code, 24 runs (168 to 169 atoms): 237 to 590 s each on 16 vCPUs (AMD EPYC).", "search of the dopant's sites with the learned potential PET-MAD (168 atoms): 307 s on 16 vCPUs (AMD EPYC).", "r²SCAN relaxation in our DFT code, 6 runs (169 atoms): 319 to 672 s each on 32 vCPUs (AMD EPYC, Intel Xeon).", "r²SCAN single point in our DFT code, 14 runs (168 to 169 atoms): 105 to 689 s each on 16 vCPUs (AMD EPYC).", "r²SCAN single point in our DFT code, 9 runs (168 to 169 atoms): 568 to 913 s each on 32 vCPUs (AMD EPYC).", "HSE06 single point in our DFT code, 5 runs (168 to 169 atoms): 202 to 376 s each on 60 vCPUs (AMD EPYC, Intel Xeon).", "HSE06 single point in our DFT code, 5 runs (168 to 169 atoms): 191 to 262 s each on 32 vCPUs (AMD EPYC, Intel Xeon).", "r²SCAN band edges of a bulk crystal in our DFT code, 4 runs (2 atoms): 4 to 11 s each on 16 vCPUs (AMD EPYC).", "HSE06 band edges of a bulk crystal in our DFT code, 2 runs (2 atoms): 6 to 10 s each on 16 vCPUs (AMD EPYC)."]}